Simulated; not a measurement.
{"formula": "FeAgZn2", "space_group": "P4/mmm", "property": "relaxed structure and formation energy", "method": {"name": "r²SCAN", "program": "dft", "known_error": "On magnetic metals in our tests, it missed measured formation enthalpies by 0.08 eV per atom and volumes by 2% on average. Its competing phases and elements may have used any of our builds. Put on one zero, their energies agreed within 0.13 meV per atom in nine of ten, but about one magnetic run in fifty ended in another state."}, "notes": ["A learned potential took the relaxation's first steps, and DFT finished it. No distortion of lower symmetry was looked for, except any that an order of spins or orbitals brings, so the crystal may be unstable against one.", "The hull is built from a list of measured and predicted phases of these elements, in the same method. Most of those were relaxed by a learned potential and then loosely by DFT, which in a few left the potential's cell as it was.", "In our tests the cohesive energies of 22 transition metals missed by 0.4 eV per atom on average, and a compound carries its elements' errors in proportion.", "The states at the Fermi level are averaged over about 0.1 eV.", "The formation energy is relative to ferromagnetic bcc Fe, fcc Ag and hcp Zn.", "Our list of phases has no other structure of this formula, so none was compared.", "r²SCAN puts the magnetic metals Cr, Fe and Co too low in energy beside many of their compounds, so one that has been made can seem unstable, most of all where that element is among its competing phases. In our tests, the formation energies of CoSb, Co₂P, Zr₂Co, HfCo₂, FeGe, FeSi and Cr₃Si lay about 0.1 to 0.2 eV per atom above measured ones, but those of Pt's alloys with Cr or Fe (CrPt₃, FePt, FePt₃ and Fe₃Pt) lay about as far below.", "r²SCAN can give a metal moments that are too large, or that the real one lacks, and can choose the wrong order."], "values": {"formation_energy_eV_per_atom": 0.015, "energy_above_hull_meV_per_atom": 52, "cohesive_energy_eV_per_atom": 2.61, "band_gap_eV": 0.0, "states_at_fermi_level_per_eV_per_atom": 0.4, "unenhanced_sommerfeld_coefficient_mJ_per_K2_per_mol_of_atoms": 0.94, "density_g_per_cm3": 8.66, "volume_Å3_per_atom": 14.12, "magnetic_order": "antiferromagnetic", "kind_of_order_is_decided_in_this_method": true, "net_moment_μB_per_formula_unit": 0.0, "dimensions_of_bonding": 3, "is_polar": false, "nearest_neighbours_Å": {"Fe–Zn": 2.62, "Ag–Ag": 2.71}, "neighbours": {"Fe": "8 Zn at 2.62 Å and 4 Fe at 2.71 Å [cuboctahedron]", "Ag": "4 Ag at 2.71 Å and 8 Zn at 2.82 Å [cuboctahedron]", "Zn": "4 Fe at 2.62 Å, 4 Zn at 2.71 Å and 4 Ag at 2.82 Å [cuboctahedron]"}, "shortest_distances_of_other_pairs_Å": {"Fe–Ag": 3.85}, "lowest_mixture_of_other_formulas": [{"formula": "Ag6Zn7", "space_group": "R-3m", "share_of_atoms": 0.542, "formation_energy_eV_per_atom": -0.052, "structure_is_from": "Alexandria"}, {"formula": "Fe4Zn9", "space_group": "I-43m", "share_of_atoms": 0.301, "formation_energy_eV_per_atom": -0.031, "structure_is_from": "the Materials Project"}, {"formula": "Fe", "share_of_atoms": 0.157}], "energy_above_that_mixture_meV_per_atom": 52}, "structure": {"cell": {"a": 2.707, "c": 7.708}, "sites": [["Fe", "1a", 0, 0, 0], ["Ag", "1b", 0, 0, 0.5], ["Zn", "2h", 0.5, 0.5, 0.232]], "relaxed_in": "r²SCAN", "before_relaxation": {"source": "a calculated one from the Alexandria database", "space_group": "P4/mmm", "cell": {"a": 2.712, "c": 7.829}, "sites": [["Fe", "1a", 0, 0, 0], ["Ag", "1b", 0, 0, 0.5], ["Zn", "2h", 0.5, 0.5, 0.2271]]}}, "run_times": {"relaxation_and_ground_state": ["The learned potential PET-OMat, first guess at the structure, which DFT may not use (4 atoms): 7 s on 4 vCPUs (Intel Xeon).", "r²SCAN single point, 15 runs: from 5 s (4 atoms, 588 k-points, light settings) to 24 s (16 atoms, 162 k-points, spin-polarised, light settings) on 4 vCPUs (AMD EPYC), summing to 2.8 min.", "r²SCAN single point, 4 runs (spin-polarised): from 12 s (16 atoms, 150 k-points, light settings) to 25 s (16 atoms, 320 k-points, light settings) on 16 vCPUs (AMD EPYC), summing to 69 s.", "r²SCAN relaxation (4 atoms, 726 k-points, spin-polarised, 7 steps): 21 s on 4 vCPUs (AMD EPYC).", "r²SCAN relaxation, 4 runs (spin-polarised): from 8 s (8 atoms, 384 k-points, 2 steps) to 22 s (8 atoms, 1,734 k-points, 5 steps) on 16 vCPUs (AMD EPYC), summing to 59 s.", "r²SCAN single point with band energies (8 atoms, 1,734 k-points, bands at 198 k-points, spin-polarised): 23 s on 16 vCPUs (AMD EPYC).", "Together these used 53 vCPU-minutes."]}}